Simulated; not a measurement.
{"formula": "HgInPSe", "space_group": "R3m", "property": "refractive index and optical absorption", "method": {"name": "r²SCAN+rVV10 by independent particles, moved to HSE06's gap, without excitons, local fields, phonons or spin–orbit coupling", "program": "dft", "known_error": "In our tests on 54 crystals with direct gaps over 1.2 eV, it missed the refractive index measured below the gap by 3% on average, while Abbe numbers were about a quarter too high, and absorption near the edge was often only half the measured."}, "notes": ["The remaining notes are on the crystal's structure and ground state.", "The ground state's two gaps alone don't show whether spin–orbit coupling has inverted the bands."], "caution": "Some of these results are doubtful; see the notes after them.", "values": {"refractive_index_at_long_wavelengths": 3.16, "electronic_permittivity": 9.97, "refractive_index_at_589_nm": 3.34, "refractive_index_at_589_nm_by_polarisation": {"across c": 3.27, "along c": 3.47}, "birefringence_at_long_wavelengths": 0.088, "birefringence_at_589_nm": 0.192, "abbe_number": null, "onset_of_direct_absorption_at_1_per_μm_eV": 0.69, "onset_above_band_gap_eV": 0.05, "onset_of_direct_absorption_at_10_per_μm_eV": 2.14, "direct_absorption_at_589_nm_per_μm": 9.6, "efficiency_of_an_ideal_solar_cell_0.5_μm_thick_by_direct_absorption_percent": 19.8}, "structure": {"cell": {"a": 4.214, "c": 21.061}, "sites": [["Hg", "3a", 0, 0, 0], ["In", "3a", 0, 0, 0.4867], ["P", "3a", 0, 0, 0.1171], ["Se", "3a", 0, 0, 0.6111]], "relaxed_in": "r²SCAN+rVV10", "starting_structure": "a calculated one, made by putting other elements into a structure from the Materials Project or the Crystallography Open Database and relaxing it with the learned potential PET-OMat"}, "ground_state": {"method": "r²SCAN+rVV10", "program": "dft", "energy_above_hull_meV_per_atom": 29, "magnetic_order": "none"}, "notes_on_the_results": {"notes": ["Every transition is moved up by 0.41 eV, which makes the least direct gap 0.64 eV, as in HSE06. That is also its band gap.", "The transition across r²SCAN+rVV10's least direct gap, at Γ, is allowed: its Kane energy 2|p|²/m is 5.9 eV, as a mean over polarisations (8.9 across c and 0.00 along c). That is summed over the 2 transitions within about 0.03 eV of the lowest.", "Some polarisation reaches 1 per μm at 0.67 eV, and at 0.91 eV all of them do, a spread of 0.24 eV. By axis, it is first reached at 0.67 eV across c and 0.91 eV along c.", "Up to 8 eV, the mean ε₂, smoothed, has peaks of 9.2 at 3.0 eV, 14 at 5.3 eV and 8.2 at 6.9 eV.", "Light of 589 nm lies above the direct gap, so the index there is the real part of a complex one, which we haven't tested and which can change fast with the wavelength. The mean index rises by 0.3021 from 656 to 486 nm, for an Abbe number of 7.7, which doesn't count, since the crystal absorbs at or near those wavelengths.", "Sunlight (AM1.5G) offers 61.1 mA/cm² above the band gap of 0.64 eV, of which a film 500 nm thick on a mirror, with no reflection at its front, absorbs 58.3. With only the radiative loss of a perfect absorber with that gap, a film's efficiency would be 19.8%. That is as uncertain as the absorption near the edge.", "The shift exceeds the gap that it corrects, so the strength of the absorption near the edge is uncertain. If p, d or f levels of Hg form a band edge, spin–orbit coupling mixes them, which can shrink the spread between polarisations.", "Spin–orbit coupling, which is left out, narrows the least direct gap by 0.10 eV, and may move the onsets by as much.", "The onsets share the error of HSE06's gap. In our tests on 27 semiconductors to which it gave under 1 eV, HSE06 missed the measured gap by 0.2 eV on average.", "The remaining notes are on the crystal's structure and ground state.", "In r²SCAN+rVV10, a gap as narrow as this crystal's is often half the real one, or less."]}, "run_times": {"this_property": ["HSE06 single point (4 atoms, 196 k-points): 17 s on 16 vCPUs (AMD EPYC).", "HSE06 single point with band energies (4 atoms, 196 k-points, bands at 3 k-points): 90 s on 16 vCPUs (AMD EPYC).", "r²SCAN+rVV10 single point with independent-particle optics, 2 runs (4 atoms, 338 k-points): 16 s (1 k-point for the optics, 6 empty bands) and 36 min (21 empty bands) on 4 vCPUs (AMD EPYC).", "Together these used 2.9 vCPU-hours."]}}